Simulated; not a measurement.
{"formula": "Ca2AgAu6", "space_group": "P-3m1", "property": "Bader charges", "method": {"name": "r²SCAN, with Bader's analysis of the density", "program": "our DFT code", "known_error": "In our tests on over 100 crystals, our DFT code's and VASP's mean charges of an element differed by 0.01 e in the median, and by about 0.3 e at most, in perchlorates, where our DFT code's match a calculation with all the electrons."}, "notes": ["A Bader charge is not an oxidation state: in a salt it's usually smaller, and in an alloy it also counts how the atoms share the space.", "Our own script averages the atoms' charges, and gives any maximum of the density on a bond between two like atoms of a non-metal or metalloid to those atoms.", "Electrons between the atoms, as in an electride, count as an atom's unless the density has a maximum there.", "The values leave out spin–orbit coupling."], "values": {"mean_charges_e": {"Ca": 1.48, "Ag": -0.05, "Au": -0.49}, "mean_basin_volumes_Å3": {"Ca": 14.0, "Ag": 19.1, "Au": 23.3}}, "structure": {"cell": {"a": 5.781, "c": 6.466}, "sites": [["Ca", "2d", "1/3", "2/3", 0.1405], ["Ag", "1a", 0, 0, 0], ["Au", "6i", 0.1739, 0.8261, 0.6763]], "relaxed_in": "r²SCAN", "starting_structure": "a calculated one from the Alexandria database"}, "ground_state": {"method": "r²SCAN", "program": "our DFT code", "energy_above_hull_meV_per_atom": 58, "magnetic_order": "none"}, "run_times": {"this_property": ["Our DFT code, r²SCAN single point with Bader charges (9 atoms, 486 k-points): 25 s on 4 vCPUs (AMD EPYC)."]}}